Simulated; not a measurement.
{"formula": "Cu2MnSnSe2S2", "space_group": "C2", "property": "electric field gradients and quadrupole couplings", "method": {"name": "r²SCAN", "program": "dft", "known_error": "In our tests on 74 crystals, none a known magnet or with a U, 83 quadrupole couplings lay typically 10% from the measured ones, but small ones can be far off, and in four salts with nearly degenerate d orbitals Fe's Mössbauer splittings were mostly 1.6 to 3 times too large."}, "notes": ["The gradients are for atoms at rest. Vzz is the tensor's principal value of largest size. A coupling is the size of eQVzz/h, for the isotope's tabulated quadrupole moment Q (Stone, IAEA, INDC(NDS)-0833, 2021).", "Spin–orbit coupling is left out, which can move the gradients at and beside Sn. In our tests it moved some heavy elements' by next to nothing, and Bi's in Bi₂Se₃ by over half.", "The gradients are those of the magnetic state, whose order, uneven filling of the orbitals or slight distortion can give a site a gradient or an asymmetry that the structure's symmetry forbids. Where it makes a site's atoms differ, the largest is given. An NQR line leaves out the hyperfine field of that order, which would split it.", "The remaining notes are on the crystal's structure and ground state.", "r²SCAN can choose the wrong magnetic order, or give one to a crystal that really has none."], "caution": "Some of these results are doubtful; see the notes after them.", "values": {"sites": {"Cu": {"Vzz_1e21_V_per_m2": -1.67, "asymmetry": 0.53, "Vzz_axis": "at 33° to its shortest bond (to S)", "isotope": "63Cu", "quadrupole_coupling_size_MHz": 8.87, "highest_NQR_line_MHz": 4.64}, "Mn": {"Vzz_1e21_V_per_m2": 1.41, "asymmetry": 0.68, "isotope": "55Mn", "quadrupole_coupling_size_MHz": 11.2, "highest_NQR_line_MHz": 3.13}, "Sn": {"Vzz_1e21_V_per_m2": -1.66, "asymmetry": 0.81}, "Se": {"Vzz_1e21_V_per_m2": 27.2, "asymmetry": 0.04}, "S": {"Vzz_1e21_V_per_m2": 10.9, "asymmetry": 0.03, "isotope": "33S", "quadrupole_coupling_size_MHz": 18.2, "highest_NQR_line_MHz": 9.12}}}, "structure": {"cell": {"a": 12.428, "b": 5.614, "c": 5.63, "beta": 116.69}, "sites": [["Cu", "4c", 0.2503, 0, 0.2788], ["Mn", "2a", 0, 0.4815, 0], ["Sn", "2b", 0, 0.0066, 0.5], ["Se", "4c", 0.138, 0.746, 0.8919], ["S", "4c", 0.1333, 0.2512, 0.3821]], "relaxed_in": "r²SCAN", "starting_structure": "a calculated one from the Open Quantum Materials Database"}, "ground_state": {"method": "r²SCAN", "program": "dft", "energy_above_hull_meV_per_atom": 25, "magnetic_order": "antiferromagnetic"}, "notes_on_the_results": {"notes": ["By Löwdin's projections, Cu's d orbitals hold 9.80 electrons, and dxy + dx²−y² − (dxz + dyz)/2 − dz² is 0.00, with z along the axis of Vzz. These counts move charge from anions to cations, so they compare only between sites with like neighbours, and to about 0.03 electron. A positive imbalance makes Vzz more positive, but uneven p orbitals, which aren't counted, often outweigh it.", "Where the asymmetry is near 1, Vzz's sign and axis say little.", "The remaining notes are on the crystal's structure and ground state.", "Without a U, the gap in r²SCAN of a compound with moments on an open d shell can be several times too narrow."]}, "run_times": {"this_property": ["r²SCAN single point with electric field gradients (16 atoms, 300 k-points, spin-polarised): 73 s on 16 vCPUs (AMD EPYC).", "r²SCAN single point (16 atoms, 300 k-points, spin-polarised): 82 s on 16 vCPUs (AMD EPYC).", "Together these used 41 vCPU-minutes."]}}